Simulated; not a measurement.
{"material": "amorphous SiO₂/largely crystalline HfO₂ with an oxide layer of 50% Ge and 50% Y", "family": "dipole layers between amorphous silica and largely crystalline hafnia", "design": {"dopant": "Y", "codopant": "Ge", "share": 50}, "added_cations_1e14_per_cm2": {"Ge": 3.63, "Y": 3.63}, "method": "Learned potentials made this structure. NEP89 quenched the two films, and PET-MAD relaxed them, and then, with every mass set to 25 u, melted the middle of the stack at 5000 K, held it at 3200 K for 4.5 ps, cooled it to 1400 K in 9 ps and then to 100 K, and relaxed it. r²SCAN at 500 eV (PAW, Γ point, dipole correction) then relaxed it for up to 12 steps, towards 0.12 eV/Å. Atoms tagged 0 stayed where the potentials put them, and those tagged 2 moved as one body. The undoped stacks' and crystalline oxides' values were calculated beforehand in the DFT code, with the same PAW files. A threshold shift is the vacuum step of a blank, which is the same stack with a layer of HfO₂, less this stack's.", "check_against_measurements": "This method missed its check: for six elements, differences between mean shifts were 0.32 V off, where 0.25 was allowed and predicting no change gives 0.44. That supports a large change's direction, and not its size. The other quantities are unchecked. No measured shift was compared for Ge. Measured with Y alone, in other stacks: −0.14 V for 0.1 nm of its oxide, and −0.22 V for 0.7 nm (Zheng et al., IEEE Transactions on Electron Devices, 2022).", "limits": "There is no silicon channel, gate metal or fixed charge, and the layer was put at the interface by hand. The potentials have no explicit long-range electrostatics. PET-MAD's energies favour large dipoles more than r²SCAN's do, so it probably exaggerates differences between layers. The slab's free faces can set its gap. The melt's height is fixed by an assumed volume for each oxide, which the added thickness mostly repeats.", "note": "This is one small glass. Its step scatters from glass to glass by 0.6 to 1.2 V, depending on the layer, so only the mean of many is a prediction. A state's shares are as the DFT code divides it among the atoms, and another division would give other shares.", "zero_of_the_shifts": "The blank only adds HfO₂ to HfO₂, which should shift nothing, yet its vacuum step lies 0.26 ± 0.05 V from that of the stack with no layer, for an unknown cause. So the zero of these shifts is unsure by about that much, and those from the blank were mostly more negative than the measured ones. This layer's mean shift is negative from the blank and positive from the stack with no layer, so the calculation doesn't show which way it moves a threshold.", "threshold_shift_of_all_cells_V": {"mean": -0.162, "standard_error": 0.073, "cells": 127, "mean_from_the_stack_with_no_layer": 0.098}, "r2SCAN": {"vacuum_step_hafnia_less_silica_eV": -0.503, "slab_gap_eV": 4.14, "highest_filled_state_shares": {"O": 0.95, "Si": 0.0, "Hf": 0.04, "Y": 0.01, "Ge": 0.0}, "lowest_empty_state_shares": {"O": 0.66, "Si": 0.21, "Hf": 0.05, "Y": 0.04, "Ge": 0.04}, "threshold_shift_V": -0.99, "largest_force_left_eV_per_angstrom": 0.075, "dopants": {"Ge": {"effective_coordination_number": 3.86, "oxygen_bond_angstrom": 1.757, "share_of_its_oxygens_on_Si": 0.13, "share_of_its_oxygens_on_Hf": 0.47}, "Y": {"effective_coordination_number": 4.31, "oxygen_bond_angstrom": 2.203, "share_of_its_oxygens_on_Si": 0.0, "share_of_its_oxygens_on_Hf": 0.62}}, "Si_O_Si_bridges": 47, "oxygens_on_one_Si": 2, "O_O_bonds": 0}, "HSE06_on_that_structure": {"vacuum_step_hafnia_less_silica_eV": -0.588, "slab_gap_eV": 5.15}, "structure_from_the_learned_potentials": {"cell_angstrom": [10.5, 10.5, 29.0], "elements": "O Si Si O O Si Si O O Si O O Si O O O O O Si O O O O O O O O O Si O O Si O O O Si Si O O O Si O O O Si O O Si O O Si Si Si O Si O O O O Si O O Si Si Si O Si Si O O O O Hf Hf O Hf Hf O O O Hf Hf O O O O O O O O O O Hf O O O Hf Hf Hf O O O O O O Hf O Hf O O O O O O O O O Hf Hf Hf O O O Hf O O O Hf O O Hf Hf Hf O O Hf O O Hf O O Hf O Hf O O Y Ge Ge Y O O Y O O O O O O Ge O Y O O Ge O", "tags": "1000101111101001001100001010101011101111000010000101110001101010001001101211121122121222121222211212211122211212112222212111111212112122221111221111111111111111111111", "positions_angstrom": [[10.224, 0.054, 9.838], [2.773, 7.508, 5.946], [5.548, 6.995, 6.751], [3.584, 1.217, 7.692], [2.454, 1.406, 10.085], [3.217, 6.475, 8.457], [10.362, 4.946, 10.429], [2.643, 2.684, 12.367], [4.451, 10.288, 9.778], [4.538, 9.642, 11.305], [8.412, 2.444, 9.101], [2.497, 7.604, 7.546], [2.324, 1.211, 11.696], [8.548, 8.969, 5.789], [0.393, 4.509, 6.525], [10.156, 8.889, 11.945], [6.854, 7.806, 7.262], [10.115, 5.268, 8.888], [3.859, 1.248, 9.278], [4.494, 7.963, 11.429], [9.142, 8.653, 8.359], [6.147, 5.694, 5.989], [2.276, 0.732, 5.559], [8.913, 0.657, 7.326], [1.314, 4.341, 10.785], [10.33, 0.14, 5.181], [0.794, 0.823, 12.092], [8.212, 4.478, 7.232], [10.096, 10.423, 11.467], [4.796, 1.503, 5.409], [9.231, 3.94, 11.137], [2.027, 4.667, 6.479], [2.807, 6.765, 9.97], [8.63, 0.324, 11.972], [4.757, 2.555, 9.755], [0.05, 9.358, 8.779], [5.418, 4.027, 9.459], [3.34, 10.473, 12.09], [5.996, 10.167, 11.856], [1.698, 7.385, 12.269], [6.69, 4.342, 6.69], [7.545, 0.778, 5.065], [4.416, 7.71, 5.794], [2.776, 3.269, 6.069], [7.212, 0.536, 11.239], [5.593, 3.934, 7.832], [2.401, 5.958, 5.511], [9.656, 5.201, 7.341], [9.346, 6.672, 6.73], [7.108, 2.166, 11.408], [8.824, 0.057, 5.794], [2.189, 4.238, 12.179], [0.492, 7.716, 11.246], [0.791, 8.243, 9.731], [1.202, 10.078, 5.886], [2.55, 5.073, 7.967], [4.798, 6.534, 8.111], [10.087, 6.332, 11.233], [4.706, 5.257, 10.221], [6.364, 1.635, 5.822], [6.906, 4.317, 10.048], [6.475, 1.238, 7.404], [7.934, 3.179, 10.461], [3.366, 1.736, 6.176], [7.773, 1.135, 8.388], [0.888, 9.844, 7.477], [3.912, 6.42, 11.1], [8.456, 7.984, 7.054], [6.737, 3.186, 5.577], [3.393, 5.363, 12.247], [7.32, 0.201, 9.637], [1.851, 8.677, 5.293], [4.452, 3.305, 19.868], [4.577, 2.211, 23.509], [3.536, 1.558, 16.729], [8.244, 3.351, 19.783], [1.201, 8.508, 19.564], [2.826, 1.063, 23.933], [2.378, 7.8, 17.914], [7.706, 6.612, 19.058], [2.824, 10.129, 22.406], [6.329, 10.127, 22.404], [7.883, 1.599, 18.693], [4.576, 3.464, 21.927], [6.322, 0.822, 16.486], [6.328, 8.754, 23.874], [9.827, 8.753, 23.885], [8.087, 8.716, 21.922], [5.006, 6.753, 19.096], [2.824, 6.315, 23.934], [6.347, 9.507, 20.2], [4.576, 0.74, 22.118], [9.824, 4.873, 22.41], [8.076, 5.992, 22.114], [6.327, 1.062, 23.932], [2.866, 9.903, 20.232], [8.301, 8.363, 19.867], [4.576, 7.462, 23.506], [2.977, 5.966, 18.616], [1.068, 8.716, 21.922], [8.079, 3.466, 21.925], [9.782, 9.886, 20.114], [10.249, 6.66, 14.4], [6.334, 4.156, 20.107], [1.075, 0.743, 22.117], [2.823, 4.875, 22.412], [4.575, 5.989, 22.119], [1.094, 3.522, 19.728], [2.728, 7.313, 20.263], [6.328, 3.504, 23.88], [1.234, 10.176, 18.358], [8.078, 0.743, 22.114], [9.486, 0.386, 16.741], [9.765, 4.721, 20.241], [1.075, 3.464, 21.93], [2.822, 8.755, 23.874], [6.326, 6.314, 23.933], [8.078, 2.21, 23.508], [6.326, 4.876, 22.409], [6.241, 6.027, 17.574], [4.577, 8.714, 21.922], [4.524, 9.64, 18.12], [4.153, 5.952, 16.883], [6.319, 0.233, 18.399], [5.075, 2.414, 14.735], [10.054, 7.303, 19.906], [1.105, 2.168, 18.172], [8.078, 7.462, 23.505], [10.076, 7.989, 17.515], [9.822, 3.502, 23.884], [10.099, 0.87, 18.631], [2.871, 0.894, 18.562], [1.073, 7.463, 23.507], [2.832, 4.701, 20.355], [9.823, 6.31, 23.934], [9.826, 10.124, 22.408], [9.826, 1.059, 23.935], [1.074, 5.99, 22.118], [4.383, 8.505, 19.853], [9.961, 2.226, 20.122], [3.579, 3.921, 18.198], [9.584, 5.983, 18.263], [2.826, 3.504, 23.885], [1.075, 2.209, 23.512], [1.034, 5.21, 18.364], [8.348, 8.796, 15.208], [3.812, 8.112, 16.166], [4.763, 0.914, 15.55], [1.361, 6.572, 13.854], [9.141, 5.013, 13.494], [4.991, 1.53, 19.165], [1.208, 4.749, 13.382], [7.728, 2.732, 16.326], [6.124, 4.157, 16.877], [7.81, 9.275, 18.074], [2.697, 6.885, 14.825], [2.693, 2.155, 20.119], [8.698, 3.42, 14.683], [7.445, 6.329, 13.774], [7.585, 7.211, 15.217], [4.27, 9.885, 15.003], [4.11, 3.821, 16.117], [8.199, 6.204, 16.579], [6.04, 7.452, 16.113], [9.068, 9.19, 16.734], [8.744, 4.074, 17.975]]}, "structure_after_r2SCAN": {"cell_angstrom": [10.5, 10.5, 29.0], "elements": "O Si Si O O Si Si O O Si O O Si O O O O O Si O O O O O O O O O Si O O Si O O O Si Si O O O Si O O O Si O O Si O O Si Si Si O Si O O O O Si O O Si Si Si O Si Si O O O O Hf Hf O Hf Hf O O O Hf Hf O O O O O O O O O O Hf O O O Hf Hf Hf O O O O O O Hf O Hf O O O O O O O O O Hf Hf Hf O O O Hf O O O Hf O O Hf Hf Hf O O Hf O O Hf O O Hf O Hf O O Y Ge Ge Y O O Y O O O O O O Ge O Y O O Ge O", "tags": "1000101111101001001100001010101011101111000010000101110001101010001001101211121122121222121222211212211122211212112222212111111212112122221111221111111111111111111111", "positions_angstrom": [[10.242, 0.058, 9.837], [2.773, 7.508, 5.946], [5.548, 6.995, 6.751], [3.584, 1.217, 7.692], [2.473, 1.42, 10.089], [3.217, 6.475, 8.457], [10.384, 4.958, 10.435], [2.669, 2.701, 12.368], [4.468, 10.294, 9.766], [4.567, 9.654, 11.295], [8.417, 2.448, 9.086], [2.497, 7.604, 7.546], [2.356, 1.228, 11.703], [8.548, 8.969, 5.789], [0.393, 4.509, 6.525], [10.202, 8.9, 11.946], [6.854, 7.806, 7.262], [10.115, 5.268, 8.888], [3.872, 1.252, 9.278], [4.532, 7.972, 11.407], [9.142, 8.653, 8.359], [6.147, 5.694, 5.989], [2.276, 0.732, 5.559], [8.913, 0.657, 7.326], [1.34, 4.365, 10.806], [10.33, 0.14, 5.181], [0.828, 0.834, 12.09], [8.212, 4.478, 7.232], [10.13, 10.433, 11.471], [4.796, 1.503, 5.409], [9.258, 3.944, 11.121], [2.027, 4.667, 6.479], [2.824, 6.766, 9.97], [8.663, 0.336, 11.971], [4.781, 2.551, 9.75], [0.05, 9.358, 8.779], [5.434, 4.027, 9.462], [3.374, 10.485, 12.082], [6.026, 10.171, 11.84], [1.758, 7.401, 12.249], [6.69, 4.342, 6.69], [7.545, 0.778, 5.065], [4.416, 7.71, 5.794], [2.776, 3.269, 6.069], [7.245, 0.542, 11.239], [5.593, 3.934, 7.832], [2.401, 5.958, 5.511], [9.656, 5.201, 7.341], [9.346, 6.672, 6.73], [7.136, 2.171, 11.394], [8.824, 0.057, 5.794], [2.227, 4.26, 12.2], [0.534, 7.724, 11.248], [0.803, 8.243, 9.721], [1.202, 10.078, 5.886], [2.55, 5.073, 7.967], [4.798, 6.534, 8.111], [10.12, 6.344, 11.239], [4.731, 5.269, 10.207], [6.364, 1.635, 5.822], [6.926, 4.322, 10.035], [6.475, 1.238, 7.404], [7.959, 3.189, 10.452], [3.366, 1.736, 6.176], [7.773, 1.135, 8.388], [0.888, 9.844, 7.477], [3.939, 6.434, 11.094], [8.456, 7.984, 7.054], [6.737, 3.186, 5.577], [3.445, 5.372, 12.238], [7.346, 0.197, 9.636], [1.851, 8.677, 5.293], [4.581, 3.432, 19.979], [4.7, 2.343, 23.612], [3.665, 1.691, 16.842], [8.364, 3.484, 19.896], [1.325, 8.644, 19.671], [2.949, 1.195, 24.036], [2.479, 7.918, 17.992], [7.834, 6.751, 19.142], [2.947, 10.26, 22.508], [6.453, 10.259, 22.507], [7.99, 1.731, 18.819], [4.7, 3.596, 22.03], [6.422, 0.992, 16.578], [6.452, 8.886, 23.977], [9.95, 8.885, 23.988], [8.211, 8.848, 22.025], [5.128, 6.898, 19.172], [2.948, 6.447, 24.037], [6.47, 9.638, 20.288], [4.7, 0.871, 22.221], [9.948, 5.005, 22.513], [8.2, 6.124, 22.217], [6.451, 1.194, 24.035], [2.996, 10.035, 20.33], [8.422, 8.496, 19.968], [4.7, 7.594, 23.609], [3.094, 6.096, 18.704], [1.192, 8.848, 22.025], [8.202, 3.598, 22.028], [9.901, 10.011, 20.217], [10.378, 6.743, 14.434], [6.459, 4.301, 20.213], [1.199, 0.875, 22.22], [2.946, 5.007, 22.515], [4.698, 6.121, 22.222], [1.215, 3.646, 19.839], [2.853, 7.446, 20.344], [6.451, 3.636, 23.983], [1.349, 10.309, 18.468], [8.202, 0.874, 22.216], [9.588, 0.544, 16.845], [9.886, 4.853, 20.341], [1.199, 3.596, 22.033], [2.946, 8.887, 23.976], [6.45, 6.446, 24.035], [8.202, 2.341, 23.61], [6.45, 5.008, 22.512], [6.367, 6.144, 17.674], [4.701, 8.846, 22.025], [4.641, 9.77, 18.211], [4.276, 6.087, 16.954], [6.426, 0.371, 18.489], [5.095, 2.54, 14.766], [10.18, 7.436, 19.996], [1.223, 2.3, 18.284], [8.201, 7.594, 23.608], [10.174, 8.131, 17.611], [9.946, 3.633, 23.986], [10.216, 1.003, 18.75], [2.994, 1.021, 18.673], [1.196, 7.594, 23.609], [2.958, 4.834, 20.449], [9.947, 6.442, 24.037], [9.95, 10.256, 22.51], [9.95, 1.19, 24.038], [1.197, 6.122, 22.221], [4.51, 8.641, 19.953], [10.081, 2.355, 20.232], [3.75, 4.069, 18.304], [9.722, 6.116, 18.367], [2.95, 3.636, 23.988], [1.199, 2.341, 23.615], [1.158, 5.324, 18.46], [8.491, 8.913, 15.298], [3.919, 8.224, 16.235], [4.862, 1.055, 15.634], [1.484, 6.638, 13.882], [9.224, 5.096, 13.583], [5.111, 1.658, 19.274], [1.297, 4.806, 13.416], [7.902, 2.854, 16.466], [6.264, 4.275, 16.961], [7.922, 9.415, 18.164], [2.845, 6.999, 14.801], [2.817, 2.291, 20.218], [8.829, 3.535, 14.794], [7.572, 6.445, 13.873], [7.715, 7.331, 15.318], [4.385, 10.013, 15.1], [4.249, 3.947, 16.213], [8.331, 6.31, 16.659], [6.176, 7.583, 16.21], [9.177, 9.342, 16.834], [8.868, 4.205, 18.086]]}, "run_times": ["melt and quench of 2 cells with the learned potential PET-MAD, 64 runs (166 atoms): 2,985 to 5,822 s each on 4 vCPUs (AMD EPYC, Intel Xeon).", "r²SCAN relaxation, 128 runs (166 atoms): 103 to 894 s each on 16 vCPUs (AMD EPYC, Intel Xeon).", "HSE06 single point, 4 runs (166 atoms): 470 to 863 s each on 16 vCPUs (AMD EPYC, Intel Xeon)."]}